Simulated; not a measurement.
{"formula": "Sb(TeO3)Cl", "space_group": "Pnma", "property": "electronic permittivity and Born charges", "method": {"name": "HSE06 perturbation theory, with the ions held, on the structure from r²SCAN+rVV10", "program": "dft", "known_error": "In our tests of HSE06 on 19 crystals without moments, the electronic permittivity was typically 2% from the measured one, and at worst 35% too low."}, "notes": ["The indices and the reflectance, at normal incidence, hold well below the gap and above the vibrations, and the polarisability is by Clausius and Mossotti's relation. A single permittivity is a mean over directions, and the single index and the reflectance follow from the mean electronic permittivity. The principal indices are listed lowest first, and the birefringence is their spread.", "Tensors have x along a and y in the plane of a and b, and a Born tensor is that of the atom at its site's listed position, with a row for each direction of the field. An element's sites are numbered in the structure's order.", "The values leave out spin–orbit coupling.", "The remaining notes are on the crystal's structure and ground state.", "The gap in r²SCAN+rVV10 is typically 20 to 30% too narrow, by our tests."], "caution": "Some of these results are doubtful; see the notes after them.", "structure": {"cell": {"a": 11.17, "b": 5.409, "c": 7.197}, "sites": [["Sb", "4c", 0.2487, 0.25, 0.0773], ["Te", "4c", 0.4297, 0.25, 0.6761], ["Cl", "4c", 0.0787, 0.25, 0.4003], ["O", "4c", 0.2798, 0.25, 0.8003], ["O", "8d", 0.1249, 0.5027, 0.0075]], "relaxed_in": "r²SCAN+rVV10", "starting_structure": "a calculated one from the Materials Project"}, "values": {"electronic_permittivity": 4.26, "refractive_index": 2.06, "principal_refractive_indices": [1.973, 2.061, 2.155], "birefringence": 0.182, "reflectance_below_the_gap": 0.121, "electronic_polarisability_Å3_per_formula_unit": 13.5, "electronic_permittivity_tensor": [[3.89, 0, 0], [0, 4.65, 0], [0, 0, 4.25]], "born_charges_e": [{"site": "Sb", "mean": 3.89, "tensor": [[3.5, 0, -1.14], [0, 4.04, 0], [-1.15, 0, 4.13]]}, {"site": "Te", "mean": 4.43, "tensor": [[3.59, 0, -0.29], [0, 5.58, 0], [-0.91, 0, 4.12]]}, {"site": "Cl", "mean": -1.74, "tensor": [[-1.43, 0, 0.47], [0, -2.07, 0], [0.51, 0, -1.73]]}, {"site": "O1", "mean": -2.23, "tensor": [[-1.86, 0, 1.46], [0, -1.54, 0], [1.47, 0, -3.28]]}, {"site": "O2", "mean": -2.18, "tensor": [[-1.9, 0.49, -0.22], [1.5, -3.0, -0.56], [0.29, -0.83, -1.62]]}]}, "ground_state": {"method": "r²SCAN+rVV10", "program": "dft", "energy_above_hull_meV_per_atom": 0, "magnetic_order": "none"}, "notes_on_the_results": {"notes": ["Those differ slightly, which adds to the error of any difference between the runs, and can by itself fail a check.", "The field's k-mesh was a little too coarse. So HSE06's response is corrected by two thirds of the change that r²SCAN shows from that mesh to a converged one, since HSE06's electronic permittivity changed by about that share in our tests. Uncorrected, the mean electronic permittivity is 4.21.", "Light that passes straight through the layers has indices of 2.061 and 2.155, which differ by 0.094.", "The structure's stability wasn't tested in HSE06. In r²SCAN+rVV10 a vibration at Γ is imaginary, at 50i cm⁻¹."]}, "run_times": {"this_property": ["HSE06 single point (24 atoms, 8 k-points): 17 s on 16 vCPUs (AMD EPYC).", "HSE06 DFPT permittivity and Born charges with their ground state (24 atoms, 8 k-points): 16 min on 16 vCPUs (AMD EPYC).", "r²SCAN DFPT permittivity and Born charges with their ground state (24 atoms, 8 k-points): 76 s on 16 vCPUs (AMD EPYC).", "r²SCAN DFPT permittivity and Born charges with their ground state (24 atoms, 24 k-points, further k-points of its own for the field's response): 19 s on 16 vCPUs (AMD EPYC).", "Together these used 4.7 vCPU-hours."]}}